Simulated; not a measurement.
{"formula": "GeTe", "space_group": "R3m", "property": "a dopant's or impurity's charge states, levels and formation energy", "of": {"defect": "Cl on Te's site"}, "series": ["Guests on Te's site in GeTe (R3m)", "Cl on Te's site in different crystals"], "results": {"r²SCAN+rVV10": {"method": {"name": "r²SCAN+rVV10 supercell at one k-point, searched from several starting structures in PBEsol, corrected for its size, and set against HSE06's band edges, with the energies of the states that are stable or nearly so from a larger supercell of 100 atoms at four k-points", "program": "VASP 6.6.1 for the supercells and the alignment of the band edges, and our DFT code for the host's permittivities, gap in HSE06 and competing phases, with our own scripts for the search, the relaxations and the size correction", "known_error": "As it's run here, 16 levels of single donors were 0.12 eV from measured ones on average, or 39% of their mean depth. It gave no value for 4 more, which may be the harder ones. For impurities of all sorts it missed our pass mark in Ge, since it lacked over a fifth of the levels and it often mistook the change from one guest to another: 29 levels were 24% of the gap off on average, and mostly too high. The tests of the method as it's run here weren't blind: the calculation, and our rules for which values count, were refined after results on those cases had been seen, though nothing was fitted to them. With earlier builds and no larger supercell, a blind test missed our pass mark on 20 donors, whose depths were 0.15 eV from measured ones on average (75% of the mean depth). Formation energies were checked only for 8 interstitial 3d metals in Si, and were 0.43 eV (16%) from measured ones on average, and mostly too low.", "formation_energies": "They are VASP's, all lowered by 0.01 eV, which is our DFT code's difference from it on single points at a charge of +1, each with its own elements. That is because VASP's PAW files here are lighter."}, "values": {"host_band_gap_in_HSE06_eV": 0.72, "stable_charges": [1, 0], "transition_levels": [{"charges": "+1/0", "rests_on": "a hydrogen-like model with r²SCAN's band mass", "above_valence_band_eV": 0.72, "below_conduction_band_eV": 0.0, "kind": "shallow donor"}], "formation_energy_with_fermi_level_at_valence_band_top_eV": {"+1": 0.83, "0": 1.55, "-1": 2.46}, "formation_energy_with_fermi_level_in_mid_gap_eV": 1.19, "growth_for_these_energies": {"favours_the_defect": "most", "chemical_potentials_from_elements_at_0_K_eV": {"Cl": -1.44, "Te": -0.08}, "in_equilibrium_with": ["elemental Ge", "solid GeCl₄ from the Materials Project"]}}, "bader_charges": {"method": "Bader's partition of r²SCAN+rVV10's density in our DFT code, on VASP's structures and spins, in units of e. They are usually much smaller than formal charges.", "by_the_cell's_charge": {"+1": {"guest": -0.62, "atom_that_it_replaces": -0.39, "nearest_neighbours": [{"element": "Ge", "count": 3, "mean_charge": 0.53, "in_the_perfect_crystal": 0.39}]}}}, "second_code": {"method": "Our DFT code repeated the stable states in r²SCAN+rVV10 as single points on VASP's structures and spins, with its own PAW files and its own energies of the elements. It then searched each for a lower electronic state, with the spin free and the atoms held. The structures, the band edges, any change in a larger supercell and any hydrogen-like estimate are taken from the first calculation, so those aren't checked.", "formation_energy_from_the_elements_in_mid_gap": {"VASP_eV": -0.15, "dft_eV": -0.16, "difference_as_percent": -5.8}, "search_by_charge": {"+1": "It found no state more than 0.05 eV lower."}}}, "HSE06": {"method": {"name": "HSE06 supercell at one k-point, with the atoms relaxed from where r²SCAN+rVV10 left them after a search in PBEsol, and corrected for its size, with r²SCAN+rVV10's changes of energy in a larger supercell of 100 atoms at four k-points", "program": "Our DFT code, after the semilocal runs in VASP 6.6.1, with our own scripts for the search, the relaxations and the size correction", "known_error": "As it's run here, 19 levels of single donors were 0.10 eV from measured ones on average, or 32% of their mean depth. It gave no value for 1 more, which may be the harder ones. For impurities of all sorts it missed our pass mark in Ge, since it lacked over a fifth of the levels and it often mistook the change from one guest to another: 30 levels were 24% of the gap off on average, and mostly too high. The tests of the method as it's run here weren't blind: the calculation, and our rules for which values count, were refined after results on those cases had been seen, though nothing was fitted to them. With an earlier build of VASP, no larger supercell and the atoms held, a blind test missed our pass mark on 20 donors, whose depths were 0.13 eV from measured ones on average (59% of the mean depth)."}, "values": {"host_band_gap_eV": 0.72, "stable_charges": [1, 0], "transition_levels": [{"charges": "+1/0", "rests_on": "a hydrogen-like model with r²SCAN's band mass", "above_valence_band_eV": 0.72, "below_conduction_band_eV": 0.0, "kind": "shallow donor"}]}}, "DD-RSH-CAM": {"method": {"name": "DD-RSH-CAM supercell at one k-point, with the atoms relaxed from where r²SCAN+rVV10 left them after a search in PBEsol, and corrected for its size, with r²SCAN+rVV10's changes of energy in a larger supercell of 100 atoms at four k-points", "program": "Our DFT code, after the semilocal runs in VASP 6.6.1, with our own scripts for the search, the relaxations and the size correction", "known_error": "As it's run here, 20 levels of single donors were 0.15 eV from measured ones on average, or 50% of their mean depth, and mostly too deep. For impurities of all sorts it missed our pass mark in Ge, since it lacked over a fifth of the levels and it often mistook the change from one guest to another: 30 levels were 23% of the gap off on average, and mostly too high. The tests of the method as it's run here weren't blind: the calculation, and our rules for which values count, were refined after results on those cases had been seen, though nothing was fitted to them. With an earlier build of VASP, no larger supercell and the atoms held, a blind test missed our pass mark on 17 donors, whose depths were 0.19 eV from measured ones on average (79% of the mean depth)."}, "values": {"host_band_gap_eV": 0.54, "stable_charges": [1, 0], "transition_levels": [{"charges": "+1/0", "rests_on": "a hydrogen-like model with r²SCAN's band mass", "above_valence_band_eV": 0.54, "below_conduction_band_eV": 0.0, "kind": "shallow donor"}]}}}, "agreement": "The functionals r²SCAN+rVV10, HSE06 and DD-RSH-CAM agree that this defect can turn positive (a donor level), and that it is stable at a charge of +1 and 0. A level counts here however deep it is, and needn't dope the crystal. The one level that can be compared is (+1/0): r²SCAN+rVV10, HSE06 and DD-RSH-CAM make it shallow by the same hydrogen-like model, and differ by under 1% of the gap. These results aren't independent: the hybrids start from r²SCAN+rVV10's structures and spins, or from each other's, and try no other charge, and r²SCAN+rVV10 takes HSE06's band edges.", "formation_energy_from_the_elements_in_mid_gap": {"about": "The guest comes from its element at 0 K, and any atom that it replaces returns to its own, so no compound limits their chemical potentials. The Fermi level is in the middle of HSE06's gap, and each method has its own lowest charge there. The elements have r²SCAN's structures and magnetic orders in each method, but for weak moments and moves worth under 0.05 eV, and any change that r²SCAN found in a larger supercell is added in each. Unless it's noted otherwise, the r²SCAN and rev-vdW-DF2 values are VASP's, shifted by our DFT code's difference from it on single points in r²SCAN. The HSE06 value comes from the same code and supercells as its levels, with no dispersion forces. The rev-vdW-DF2 value comes from single points in VASP on r²SCAN's structures and spins, at each charge within 0.5 eV of the lowest in r²SCAN. HSE06's and rev-vdW-DF2's formation energies haven't been checked against measurements.", "r²SCAN+rVV10": {"program": "VASP, shifted towards our DFT code", "charge": 1, "energy_eV": -0.16}, "HSE06": {"program": "our DFT code", "charge": 1, "energy_eV": 0.09, "by_charge_with_fermi_level_at_valence_band_top_eV": {"+1": -0.27}}, "rev-vdW-DF2": {"program": "VASP, shifted towards our DFT code", "charge": 1, "energy_eV": -0.26}, "agreement": {"on_the_sign": "too near zero to tell", "spread_eV": 0.35, "spread_as_percent_of_the_mean_size": 206}}, "explaining_quantities": {"about": "These are for the first supercell, and the charges that came out stable, except those whose energy is only an estimate. Each functional relaxes from the last one's structure, and stops once it's predicted to gain under 8 meV more (16 in r²SCAN, after its first step), so distances may be a few hundredths of an Å off its own minimum, or still the last one's. One k-point can split bonds that should be equal, by as much as 6% for a soft centre in a narrow gap, and so a splitting of that size doesn't show a real distortion. A guest's move off its site may be false too. Orbitals are Kohn–Sham ones at the supercell's one k-point, which misses the band edges, and count from that functional's own valence-band top with no correction for the cell's charge, so they aren't transition levels. The nearest atoms needn't all be bonded.", "host_band_edges_on_r²SCAN+rVV10's_structure_with_the_mean_potentials_aligned": {"r²SCAN+rVV10": {"valence_band_top_eV": 0.0, "conduction_band_bottom_eV": 0.52}, "HSE06": {"valence_band_top_eV": -0.11, "conduction_band_bottom_eV": 0.61}}, "host_static_permittivity_in_r²SCAN_principal_values": [39.2, 105.8, 105.8], "r²SCAN+rVV10": {"moments_and_shares": "within VASP's atomic spheres", "nearest_atoms_of_the_replaced_atom_Å": {"Ge": [2.8, 2.86, 2.86, 3.17, 3.18, 3.23]}, "by_charge": {"+1": {"nearest_atoms_Å": {"Ge": [2.57, 2.84, 3.13, 3.36, 3.44, 3.52]}, "guest_off_its_site_Å": 0.36, "largest_move_of_a_host_atom_Å": 0.36, "the_cell's_moment_μB": 0, "highest_filled_orbital": {"eV": -0.46, "percent_on_the_guest": 1}, "lowest_empty_orbital": {"eV": 0.74, "percent_on_the_guest": 2}}}}, "HSE06": {"moments_and_shares": "Hirshfeld's and Voronoi's, in our DFT code", "nearest_atoms_of_the_replaced_atom_Å": {"Ge": [2.8, 2.86, 2.86, 3.18, 3.18, 3.23]}, "by_charge": {"+1": {"nearest_atoms_Å": {"Ge": [2.56, 2.85, 3.16, 3.35, 3.46, 3.56]}, "guest_off_its_site_Å": 0.37, "largest_move_of_a_host_atom_Å": 0.38, "the_cell's_moment_μB": 0, "highest_filled_orbital": {"eV": -0.53, "percent_on_the_guest": 1}, "lowest_empty_orbital": {"eV": 1.03, "percent_on_the_guest": 3}}}}, "DD-RSH-CAM": {"moments_and_shares": "Hirshfeld's and Voronoi's, in our DFT code", "nearest_atoms_of_the_replaced_atom_Å": {"Ge": [2.81, 2.87, 2.87, 3.17, 3.17, 3.21]}, "by_charge": {"+1": {"nearest_atoms_Å": {"Ge": [2.57, 2.86, 3.16, 3.33, 3.44, 3.54]}, "guest_off_its_site_Å": 0.36, "largest_move_of_a_host_atom_Å": 0.36, "the_cell's_moment_μB": 0, "highest_filled_orbital": {"eV": -0.51, "percent_on_the_guest": 1}, "lowest_empty_orbital": {"eV": 0.79, "percent_on_the_guest": 2}}}}}, "structure": {"host": {"relaxed_in": "r²SCAN+rVV10", "relaxed_by": "our DFT code", "cell": {"a": 4.171, "c": 10.808}, "sites": [["Ge", "3a", 0, 0, 0], ["Te", "3a", 0, 0, 0.4678]], "starting_structure": "a calculated one from the Materials Project"}, "defect_in_r²SCAN+rVV10": {"supercell_vectors_Å": [[0.0, 0.0, -10.808], [10.428, 6.021, -3.603], [0.0, -12.042, -3.603]], "the_16_nearest_atoms_from_the_guest_by_charge_Å": {"+1": [["Ge", -1.93, 1.18, -1.22], ["Ge", 0.14, -2.52, -1.3], ["Ge", 2.46, 1.32, -1.42], ["Ge", -1.96, -1.23, 2.43], ["Ge", 0.11, 2.41, 2.45], ["Ge", 2.21, -1.25, 2.44], ["Te", -3.98, 0.01, 0.3], ["Te", -1.95, -1.21, -3.27], ["Te", -1.89, -3.59, 0.28], ["Te", 0.16, 2.42, -3.28], ["Te", -1.91, 3.61, 0.31], ["Te", 2.25, -1.19, -3.28], ["Te", 2.25, -3.61, 0.3], ["Te", 2.27, 3.61, 0.28], ["Te", 4.34, 0.03, 0.28], ["Te", -1.95, 1.22, 3.97]]}}}, "notes": {"on all the methods": ["Charges from +1 to −1 were calculated, in a supercell of 50 atoms whose images lie 10.8 Å apart. There, at one mean-value k-point, away from Γ, VASP relaxed 39 defect structures with PBEsol, and then, with r²SCAN+rVV10, the best at each charge that the defect held. A relaxation stops, often at its first step in the second functional, once it is predicted to gain under 4 meV more in the first or 8 meV in the second (16 after its first step), and that gain is counted. One that runs out of steps may have up to 50 meV left. The size correction (after Kumagai and Oba) uses a static permittivity of 39 to 106 by axis. Of the structures in PBEsol, 20 began from random distortions, at charges of +1, 0 and −1. Where PBEsol left other forms near the best there, the lowest few were relaxed in r²SCAN+rVV10 too. Last, two in PBEsol began from the best structure of a nearby charge. That stage, with its finds carried to nearby charges, lowered the first supercell's own state by 0.15 eV at −1.", "Only the nearest neighbours are listed, so longer bonds may be left out.", "Every value leaves out spin–orbit coupling, which in r²SCAN+rVV10 narrows the host's gap by 0.10 eV (20%).", "The host was relaxed with its symmetry kept. On a coarser k-mesh that both codes took, VASP's gap with the supercell's PAW files differs from our DFT code's in HSE06 by −0.020 eV (−2.7%), and in DD-RSH-CAM by +0.030 eV (+5.5%).", "DD-RSH-CAM's share of exact exchange comes from the electronic permittivity in r²SCAN, and wasn't made self-consistent. Fitted to the screening in the random-phase approximation on r²SCAN's bands, its inverse range is 1.21 Å⁻¹.", "The search can still miss a lower structure. In 91 settled defects of a random sample, twelve further random starting structures at each charge that they held lowered the least energy at some Fermi level by over 0.1 eV in 11, in r²SCAN's first supercell. The median of those falls was 0.4 eV (17% of the gap), and the largest 1.9 eV. Counting unstable charges too, 27 of 424 states fell by over 0.1 eV. This record's values include no such further random structures.", "At a charge of −1, the stage with random starts replaced the search's earlier state, for a gain of under 0.5 eV. That earlier state didn't go on to any larger supercell or hybrid, where it could be the lower. ", "To scale any error here, 0.1 eV is 14% of this crystal's gap in HSE06. The tests and other runs of ours that the methods' notes cite mostly used earlier builds of the programs."], "on r²SCAN+rVV10": ["Aligned by the mean electrostatic potential, HSE06's valence-band top lies 0.11 eV below r²SCAN+rVV10's, and its conduction-band bottom 0.09 eV above r²SCAN+rVV10's, whose gap is 0.52 eV with the supercell's settings. Unless it is said below, a deep level stays put while those edges move, so its depth changes by that edge's shift.", "With r²SCAN+rVV10, VASP also relaxed the states that are stable or nearly so in a larger supercell, of 100 atoms whose images lie 14.0 Å apart, and corrected them likewise. That changed their energies by −0.08 eV at +1, −0.05 eV at 0 and −0.03 eV at −1. In that cell they and the perfect crystal were last relaxed with four k-points in place of one, which by itself changed their energies by up to 0.08 eV, except that a state with a trapped or a widely spread carrier kept one, and takes that change from a state without it. One k-point had distorted the perfect crystal there, by 0.06 Å (root mean square), which the four undid. The first supercell keeps such a distortion, of 0.04 Å in r²SCAN+rVV10, so its structures are less sure. The results include those changes, while the structures are the first cell's. Any other charge takes the change of the nearest one that was repeated. Counting from the valence-band top, the first cell alone gave (+1/0) shallow, under 0.01 eV from the conduction-band bottom by a hydrogen-like model.", "The level (+1/0) is shallow: no deeper state of its electron was found by a search that began in PBEsol, and a hydrogen-like model with a calculated band mass of 0.19 free-electron masses binds it by under 0.01 eV. No negative state was found to be stable in the gap (though the crossing (+1/−1) lies only 0.09 eV inside the conduction band).", "At a charge of +1, it has 4 Ge at 2.57 to 3.36 Å, where Te had 6 Ge at 2.81 to 3.23 Å (of which 2 Ge are now 3.44 to 3.52 Å away), and lies 0.4 Å off the site.", "At a charge of −1 it or the atoms near it can rearrange, but the best such structure that was found misses being stable by 0.19 eV where it comes nearest: it has 5 Ge at 2.48 to 3.39 Å, where Te had 6 Ge at 2.81 to 3.23 Å (of which 1 Ge is now 3.70 Å away), and lies 0.8 Å off the site, and 2 Ge atoms have moved 0.8 to 0.9 Å towards the defect's site.", "Cl₂ is taken as no richer than at 1000 K and 1 bar, and all else is at 0 K.", "The chemical potentials rest on energies at 0 K in r²SCAN+rVV10, by our DFT code, of the elements, the host and any competing phases, each relaxed within its symmetry and searched for lower magnetic states in small cells. Those phases were picked from lists of known and predicted crystals by earlier calculations and learned potentials' estimates, so one may have been missed. Unmeasured cells that seem to be only the host with a little of the guest weren't counted.", "The potentials depend on a compound that is made of molecules, and is counted as a solid at 0 K. If it's a gas in a real growth, the defect's cost could differ by an eV or more."], "on HSE06": ["Our DFT code then relaxed the perfect cell and three of the defect's structures in HSE06, on the same lattice but without dispersion forces. The perfect cell's atoms moved by up to 0.01 Å, which gained 0.01 eV, and the defect's structures were given the same moves beforehand. The valence-band top and the gap of 0.72 eV are HSE06's by our DFT code for the crystal's own cell, whose atoms were relaxed likewise, but on a k-mesh and with its symmetry kept. That hardly changed the gap.", "At each structure's end our DFT code searched for a lower electronic state, with the net spin free. The atoms were held in that search, so it can miss a state that is lower only once they have moved. For the states that count it found none more than 0.03 eV lower.", "With r²SCAN+rVV10, VASP also relaxed the states that are stable or nearly so in a larger supercell, of 100 atoms whose images lie 14.0 Å apart, and corrected them likewise. That changed their energies by −0.08 eV at +1, −0.05 eV at 0 and −0.03 eV at −1. In that cell they and the perfect crystal were last relaxed with four k-points in place of one, which by itself changed their energies by up to 0.08 eV, except that a state with a trapped or a widely spread carrier kept one, and takes that change from a state without it. One k-point had distorted the perfect crystal there, by 0.06 Å (root mean square), which the four undid. The first supercell keeps such a distortion, of 0.04 Å in r²SCAN+rVV10, so its structures are less sure. HSE06 wasn't run in that cell, and its energies at those charges are given the same changes. Any other charge takes the change of the nearest one that was repeated.", "As the Fermi level rises through the gap, the defect's charge goes from +1 to 0. (+1/0) is shallow: no deeper state of its electron was found, and a hydrogen-like model with a calculated band mass of 0.19 free-electron masses binds it by under 0.01 eV. No negative state was found to be stable in the gap (though the crossing (+1/−1) lies only 0.11 eV inside the conduction band).", "Counting from the valence-band top, the study from r²SCAN+rVV10's energies, in the same gap, has (+1/0) shallow, under 0.01 eV from the conduction-band bottom by a hydrogen-like model.", "At a charge of +1, it has 3 Ge at 2.56 to 3.35 Å, where Te had 6 Ge at 2.81 to 3.24 Å (of which 3 Ge are now 3.16 to 3.56 Å away), and lies 0.4 Å off the site.", "At a charge of −1 it can rearrange, but the best such structure that was found misses being stable by 0.21 eV where it comes nearest: it has 5 Ge at 2.48 to 3.39 Å, where Te had 6 Ge at 2.81 to 3.24 Å (of which 1 Ge is now 3.72 Å away), and lies 0.8 Å off the site, and 2 Ge atoms have moved 0.8 Å towards the defect's site.", "The defect's own relaxation in HSE06 gained 0.01 eV at +1, 0.02 eV at 0 and 0.02 eV at −1.", "A shallow level's depth isn't the hybrid's own, since the model takes the mass and permittivity that the study in r²SCAN used."], "on DD-RSH-CAM": ["Our DFT code then relaxed the perfect cell and three of the defect's structures in DD-RSH-CAM, on the same lattice but without dispersion forces. The perfect cell's atoms moved by up to 0.01 Å, which gained 0.01 eV, and the defect's structures were given the same moves beforehand. The valence-band top and the gap of 0.54 eV are DD-RSH-CAM's by our DFT code for the crystal's own cell, whose atoms were relaxed likewise, but on a k-mesh and with its symmetry kept. That narrowed the gap by 0.01 eV. DD-RSH-CAM's share of exact exchange falls from 100% at short range to 3% at long range, which is the inverse of the crystal's electronic permittivity, and is half way between at 0.4 Å.", "At each structure's end our DFT code searched for a lower electronic state, with the net spin free. The atoms were held in that search, so it can miss a state that is lower only once they have moved. For the states that count it found none more than 0.03 eV lower.", "With r²SCAN+rVV10, VASP also relaxed the states that are stable or nearly so in a larger supercell, of 100 atoms whose images lie 14.0 Å apart, and corrected them likewise. That changed their energies by −0.08 eV at +1, −0.05 eV at 0 and −0.03 eV at −1. In that cell they and the perfect crystal were last relaxed with four k-points in place of one, which by itself changed their energies by up to 0.08 eV, except that a state with a trapped or a widely spread carrier kept one, and takes that change from a state without it. One k-point had distorted the perfect crystal there, by 0.06 Å (root mean square), which the four undid. The first supercell keeps such a distortion, of 0.04 Å in r²SCAN+rVV10, so its structures are less sure. DD-RSH-CAM wasn't run in that cell, and its energies at those charges are given the same changes. Any other charge takes the change of the nearest one that was repeated.", "As the Fermi level rises through the gap, the defect's charge goes from +1 to 0. (+1/0) is shallow: no deeper state of its electron was found, and a hydrogen-like model with a calculated band mass of 0.19 free-electron masses binds it by under 0.01 eV. No negative state was found to be stable in the gap (though the crossing (+1/−1) lies only 0.18 eV inside the conduction band).", "Counting from the valence-band top, the study from r²SCAN+rVV10's energies, in HSE06's gap of 0.7 eV, has (+1/0) shallow, under 0.01 eV from the conduction-band bottom by a hydrogen-like model.", "At a charge of +1, it has 3 Ge at 2.57 to 3.33 Å, where Te had 6 Ge at 2.82 to 3.22 Å (of which 3 Ge are now 3.16 to 3.54 Å away), and lies 0.4 Å off the site.", "At a charge of −1 it can rearrange, but the best such structure that was found misses being stable by 0.37 eV where it comes nearest: it has 5 Ge at 2.49 to 3.37 Å, where Te had 6 Ge at 2.82 to 3.22 Å (of which 1 Ge is now 3.70 Å away), and lies 0.8 Å off the site, and 2 Ge atoms have moved 0.8 Å towards the defect's site.", "The defect's own relaxation in DD-RSH-CAM gained 0.01 eV at +1, 0.01 eV at 0 and 0.01 eV at −1.", "A shallow level's depth isn't the hybrid's own, since the model takes the mass and permittivity that the study in r²SCAN used."]}, "run_times": ["HSE06 single point, with a search for lower states, in our DFT code (50 atoms): 17 s on one H200.", "HSE06 relaxation, with a search for lower states, in our DFT code, 4 runs (50 atoms): 13 to 25 s each on one H200.", "HSE06 band edges of the host in our DFT code, 2 runs (2 atoms): 11 s each on 16 vCPUs (AMD EPYC).", "HSE06 relaxation of the host's own cell in our DFT code (2 atoms): 12 s on 8 vCPUs (AMD EPYC).", "DD-RSH-CAM single point, with a search for lower states, in our DFT code (50 atoms): 27 s on one H200.", "DD-RSH-CAM relaxation, with a search for lower states, in our DFT code, 4 runs (50 atoms): 11 to 23 s each on one H200.", "DD-RSH-CAM band edges of the host in our DFT code, 2 runs (2 atoms): 9 to 13 s each on 16 vCPUs (AMD EPYC).", "DD-RSH-CAM relaxation of the host's own cell in our DFT code (2 atoms): 9 s on 8 vCPUs (AMD EPYC).", "HSE06 single point of a reference in our DFT code, 2 runs (2 to 3 atoms): 5 to 32 s each on 8 vCPUs (AMD EPYC).", "r²SCAN+rVV10 single point, with a search for lower states, in our DFT code, 2 runs (50 atoms): 34 to 101 s each on 8 vCPUs (AMD EPYC, Intel Xeon).", "r²SCAN+rVV10 single point of a reference in our DFT code, 2 runs (2 to 3 atoms): 5 to 9 s each on 8 vCPUs (Intel Xeon)."]}